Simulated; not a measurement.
{"formula": "NbAl", "space_group": "Cmmm", "property": "relaxed structure and formation energy", "method": {"name": "r²SCAN", "program": "dft", "known_error": "On alloys and other crystals with few anions or none in our tests, it missed measured formation enthalpies by 0.05 eV per atom and volumes by 1.5% on average. Its competing phases and elements may have used any of our builds. Put on one zero, their energies agreed within 0.13 meV per atom in nine of ten, but about one magnetic run in fifty ended in another state."}, "notes": ["A learned potential took the relaxation's first steps, and DFT finished it. No distortion of lower symmetry was looked for, except any that an order of spins or orbitals brings, so the crystal may be unstable against one.", "The hull is built from a list of measured and predicted phases of these elements, in the same method. Most of those were relaxed by a learned potential and then loosely by DFT, which in a few left the potential's cell as it was.", "In our tests the cohesive energies of 22 transition metals missed by 0.4 eV per atom on average, and a compound carries its elements' errors in proportion.", "The states at the Fermi level are averaged over about 0.1 eV.", "The formation energy is relative to bcc Nb and fcc Al.", "Our list of phases has no other structure of this formula, so none was compared."], "values": {"formation_energy_eV_per_atom": -0.352, "energy_above_hull_meV_per_atom": 49, "cohesive_energy_eV_per_atom": 5.36, "band_gap_eV": 0.0, "states_at_fermi_level_per_eV_per_atom": 0.41, "unenhanced_sommerfeld_coefficient_mJ_per_K2_per_mol_of_atoms": 0.95, "density_g_per_cm3": 5.97, "volume_Å3_per_atom": 16.68, "magnetic_order": "none", "dimensions_of_bonding": 3, "is_polar": false, "nearest_neighbours_Å": {"Al–Al": 2.82, "Nb–Nb": 2.82}, "neighbours": {"Nb": "4 Nb at 2.82 Å and 8 Al (4 at 2.82 and 4 at 2.99 Å) [cuboctahedron]", "Al": "4 Al at 2.82 Å and 8 Nb (4 at 2.82 and 4 at 2.99 Å) [cuboctahedron]"}, "lowest_mixture_of_other_formulas": [{"formula": "Nb2Al", "space_group": "P4_2/mnm", "share_of_atoms": 0.6, "formation_energy_eV_per_atom": -0.349, "structure_is_from": "the Materials Project"}, {"formula": "NbAl3", "space_group": "I4/mmm", "share_of_atoms": 0.4, "formation_energy_eV_per_atom": -0.481, "structure_is_from": "the Materials Project"}], "energy_above_that_mixture_meV_per_atom": 49}, "structure": {"cell": {"a": 3.738, "b": 4.216, "c": 4.234}, "sites": [["Nb", "2a", 0, 0, 0], ["Al", "2c", 0.5, 0, 0.5]], "relaxed_in": "r²SCAN", "before_relaxation": {"source": "a calculated one, made by putting other elements into a structure from the Materials Project or the Crystallography Open Database and relaxing it with the learned potential PET-OMat", "space_group": "Cmmm", "cell": {"a": 3.786, "b": 4.24, "c": 4.227}, "sites": [["Nb", "2a", 0, 0, 0], ["Al", "2c", 0.5, 0, 0.5]]}}, "notes_on_the_results": {"notes": ["The relaxed crystal is itself among the listed phases, one built by analogy with a form of VAl.", "No lower state came from starting with parallel spins."]}, "run_times": {"relaxation_and_ground_state": ["The learned potential PET-MAD, first guess at the structure, which DFT may not use (2 atoms): 19 s on 4 vCPUs (AMD EPYC).", "r²SCAN single point, 4 runs (2 atoms): from 6 s (1,694 k-points, light settings) to 10 s (1,694 k-points, spin-polarised, light settings) on 4 vCPUs (AMD EPYC), summing to 34 s.", "r²SCAN relaxation (2 atoms, 2,700 k-points, 6 steps): 16 s on 4 vCPUs (Intel Xeon).", "r²SCAN relaxation (2 atoms, 6,400 k-points, 6 steps): 12 s on 16 vCPUs (AMD EPYC).", "r²SCAN single point with band energies (2 atoms, 1,372 k-points, bands at 958 k-points): 9 s on 4 vCPUs (AMD EPYC).", "Together these used 8.4 vCPU-minutes."]}}